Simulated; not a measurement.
{"formula": "Na3PrY2Te6", "space_group": "C2/m", "property": "relaxed structure and formation energy", "method": {"name": "r²SCAN+rVV10", "program": "our DFT code"}, "notes": ["A learned potential took the relaxation's first steps, and DFT finished it. No distortion of lower symmetry was looked for, except any that an order of spins or orbitals brings, so the crystal may be unstable against one.", "The values with spin–orbit coupling rest on a further run, with no atom moved. All the others leave it out. In our tests on six compounds, our DFT code and VASP differed by 0.01 eV per atom on average in the coupling's effect on the formation energy.", "The hull is built from a list of measured and predicted phases of these elements, in the same method. Most of those were relaxed by a learned potential and then loosely by DFT, which in a few left the potential's cell as it was.", "A label such as Na1 counts that element's sites, in the structure's order.", "The formation energy is relative to bcc Na, double hcp Pr, hcp Y (ferromagnetic in r²SCAN+rVV10, unlike the real metal; the moments lower that metal by about 40 meV per Y atom) and trigonal Te.", "Our list of phases has no other structure of this formula, so none was compared.", "Pr is calculated as trivalent, with its 4f electrons held in the core, so their moment and levels are left out. Its PAW file is pslibrary's, regenerated with an added f projector that was set by agreement with VASP.", "Holding 4f in the core leaves false steps in formation energy from one lanthanide to the next. The energy above the hull mostly cancels these steps. A frozen 4f shell overstates the lanthanides' contraction. In our r²SCAN tests against measured cells, insulators' volumes were typically 2% too large with Pr or Nd and 1 to 2% too small with Dy to Tm, against 0.5% too large with Y, La or Lu.", "The gap in r²SCAN+rVV10 is typically 20 to 30% too narrow, by our tests.", "With spin–orbit coupling a gap in r²SCAN+rVV10 is usually too narrow, so it needn't be nearer the real one than the gap without.", "Its values with spin–orbit coupling are our DFT code's without it, plus the changes that VASP finds in r²SCAN, since our DFT code can't add it with our PAW files that hold 4f electrons in the core."], "structure": {"cell": {"a": 7.705, "b": 13.348, "c": 7.866, "beta": 109.07}, "sites": [["Na", "2a", 0, 0, 0], ["Na", "4g", 0, 0.3363, 0], ["Pr", "2d", 0, 0.5, 0.5], ["Y", "4h", 0, 0.167, 0.5], ["Te", "4i", 0.2371, 0, 0.7386], ["Te", "8j", 0.2509, 0.3289, 0.7388]], "relaxed_in": "r²SCAN+rVV10", "before_relaxation": {"source": "a calculated one from the Alexandria database", "space_group": "C2/m", "cell": {"a": 7.76, "b": 13.443, "c": 8.002, "beta": 108.9}, "sites": [["Na", "2a", 0, 0, 0], ["Na", "4g", 0, 0.3359, 0], ["Pr", "2d", 0, 0.5, 0.5], ["Y", "4h", 0, 0.1671, 0.5], ["Te", "4i", 0.236, 0, 0.735], ["Te", "8j", 0.2497, 0.3289, 0.7352]]}}, "values": {"formation_energy_eV_per_atom": -1.574, "energy_above_hull_meV_per_atom": 3, "band_gap_eV": 1.44, "gap_is_direct": false, "least_direct_gap_eV": 2.0, "density_g_per_cm3": 5.01, "volume_Å3_per_atom": 31.86, "magnetic_order_without_4f_moments": "none", "formation_energy_with_spin_orbit_eV_per_atom": -1.561, "band_gap_with_spin_orbit_eV": 1.15, "least_direct_gap_with_spin_orbit_eV": 1.88, "dimensions_of_bonding": 3, "is_polar": false, "nearest_neighbours_Å": {"Y–Te": 3.09, "Na–Te": 3.17, "Pr–Te": 3.18}, "neighbours": {"Na1": "6 Te (2 at 3.17 and 4 at 3.25 Å) [NaTe₆ octahedron, angles 86 to 94°]", "Na2": "6 Te (2 at 3.19, 2 at 3.22 and 2 at 3.25 Å) [NaTe₆ octahedron, angles 86 to 95°]", "Pr": "6 Te at 3.18 Å [PrTe₆ octahedron]", "Y": "6 Te (4 at 3.09 and 2 at 3.10 Å) [YTe₆ octahedron]", "Te1": "2 Y at 3.10 Å, 3 Na (1 at 3.17 and 2 at 3.22 Å) and 1 Pr at 3.18 Å", "Te2": "2 Y at 3.09 Å, 1 Pr at 3.18 Å and 3 Na (1 at 3.19 and 2 at 3.25 Å)"}, "lowest_mixture_of_other_formulas": [{"formula": "NaYTe2", "space_group": "R-3m", "share_of_atoms": 0.667, "formation_energy_eV_per_atom": -1.577, "structure_is_by_analogy": true}, {"formula": "NaPrTe2", "space_group": "Fd-3m", "share_of_atoms": 0.333, "formation_energy_eV_per_atom": -1.577, "structure_is_from": "the Materials Project"}], "energy_above_that_mixture_meV_per_atom": 3}, "notes_on_the_results": {"notes": ["Through its 6 Te, each Na shares edges with 6 Na, 2 Pr and 4 Y, and corners with 2 Pr and 4 Y. Through its 6 Te, Pr shares edges with 6 Na and 6 Y, and corners with 6 Na. Through its 6 Te, Y shares edges with 6 Na, 3 Pr and 3 Y, and corners with 6 Na.", "No moments survive from a start with parallel spins.", "The band gap is indirect, from Γ to the zone-boundary point k = (0.5, 0.5, −0.5). The least direct gap lies at a point near k = (0, 0.78, 0). Here k is in the reciprocal axes of the conventional cell.", "In VASP's r²SCAN, the gap with spin–orbit coupling is 1.19 eV, against 1.47 eV without it. Its band edges weren't searched for again with spin–orbit coupling, so its gap with that may be too wide."], "on_the_method": {"known_error": "On compounds with a large volume per atom in our tests, it missed measured formation enthalpies by 0.06 eV per atom and volumes by 1.7% on average. Its competing phases and elements may have used any of our builds. Put on one zero, their energies agreed within 0.13 meV per atom in nine of ten, but about one magnetic run in fifty ended in another state."}}, "run_times": {"relaxation_and_ground_state": ["The learned potential PET-OMat, first guess at the structure, which DFT may not use (12 atoms): 7 s on 4 vCPUs (Intel Xeon).", "Our DFT code, r²SCAN+rVV10 single point (12 atoms, 3×3×3 k-mesh, spin-polarised): 13 s on 4 vCPUs (AMD EPYC).", "Our DFT code, r²SCAN+rVV10 single point (12 atoms, 108 k-points): 8 s on 16 vCPUs (Intel Xeon).", "Our DFT code, r²SCAN+rVV10 relaxation (12 atoms, 3×3×3 k-mesh, 5 steps): 11 s on 16 vCPUs (Intel Xeon).", "Our DFT code, r²SCAN+rVV10 single point with band energies, 2 runs (12 atoms, 3×3×3 k-mesh): 10 s (bands at 52 k-points) and 17 s (bands at 81 k-points) on 16 vCPUs (Intel Xeon).", "Our DFT code, r²SCAN+rVV10 single point with band energies (12 atoms, 3×3×3 k-mesh, bands at 15 k-points): 8 s on 4 vCPUs (AMD EPYC)."]}}